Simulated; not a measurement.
{"formula": "Ti5NbIn2", "space_group": "I4/mmm", "property": "relaxed structure and formation energy", "method": {"name": "r²SCAN", "program": "dft", "known_error": "On alloys and other crystals with few anions or none in our tests, it missed measured formation enthalpies by 0.05 eV per atom and volumes by 1.5% on average. Its competing phases and elements may have used any of our builds. Put on one zero, their energies agreed within 0.13 meV per atom in nine of ten, but about one magnetic run in fifty ended in another state."}, "notes": ["A learned potential took the relaxation's first steps, and DFT finished it. No distortion of lower symmetry was looked for, except any that an order of spins or orbitals brings, so the crystal may be unstable against one.", "The hull is built from a list of measured and predicted phases of these elements, in the same method. Most of those were relaxed by a learned potential and then loosely by DFT, which in a few left the potential's cell as it was.", "In our tests the cohesive energies of 22 transition metals missed by 0.4 eV per atom on average, and a compound carries its elements' errors in proportion.", "The states at the Fermi level are averaged over about 0.1 eV.", "A label such as Ti1 counts that element's sites, in the structure's order.", "The formation energy is relative to ω-Ti (lower in r²SCAN than its usual form), bcc Nb and tetragonal In.", "Our list of phases has no other structure of this formula, so none was compared.", "r²SCAN can give a metal moments that are too large, or that the real one lacks, and can choose the wrong order."], "structure": {"cell": {"a": 4.755, "c": 12.987}, "sites": [["Ti", "2a", 0, 0, 0], ["Ti", "8g", 0, 0.5, 0.115], ["Nb", "2b", 0, 0, 0.5], ["In", "4e", 0, 0, 0.2505]], "relaxed_in": "r²SCAN", "before_relaxation": {"source": "a calculated one from the Alexandria database", "space_group": "I4/mmm", "cell": {"a": 4.753, "c": 13.018}, "sites": [["Ti", "2a", 0, 0, 0], ["Ti", "8g", 0, 0.5, 0.1138], ["Nb", "2b", 0, 0, 0.5], ["In", "4e", 0, 0, 0.2494]]}}, "values": {"formation_energy_eV_per_atom": -0.18, "energy_above_hull_meV_per_atom": 17, "cohesive_energy_eV_per_atom": 4.51, "band_gap_eV": 0.0, "states_at_fermi_level_per_eV_per_atom": 0.72, "unenhanced_sommerfeld_coefficient_mJ_per_K2_per_mol_of_atoms": 1.7, "density_g_per_cm3": 6.36, "volume_Å3_per_atom": 18.35, "magnetic_order": "antiferromagnetic", "kind_of_order_is_decided_in_this_method": true, "net_moment_μB_per_formula_unit": 0.0, "dimensions_of_bonding": 3, "is_polar": false, "nearest_neighbours_Å": {"Ti–Nb": 2.81, "Ti–Ti": 2.81, "Ti–In": 2.95}, "neighbours": {"Ti1": "8 Ti at 2.81 Å, 2 In at 3.25 Å and 4 Nb at 3.36 Å", "Ti2": "7 Ti (2 at 2.81, 1 at 2.99 and 4 at 3.36 Å), 2 Nb at 2.81 Å and 4 In (2 at 2.95 and 2 at 2.96 Å)", "Nb": "12 Ti (8 at 2.81 and 4 at 3.36 Å) and 2 In at 3.24 Å", "In": "9 Ti (4 at 2.95, 4 at 2.96 and 1 at 3.25 Å), 1 Nb at 3.24 Å and 4 In at 3.36 Å"}, "lowest_mixture_of_other_formulas": [{"formula": "Ti3In", "space_group": "I4/mmm", "share_of_atoms": 0.5, "formation_energy_eV_per_atom": -0.197, "structure_is_from": "the Materials Project"}, {"formula": "Ti2NbIn", "space_group": "Cmcm", "share_of_atoms": 0.5, "formation_energy_eV_per_atom": -0.197, "structure_is_by_analogy": true}], "energy_above_that_mixture_meV_per_atom": 17}, "run_times": {"relaxation_and_ground_state": ["The learned potential PET-MAD, first guess at the structure, which DFT may not use (8 atoms): 12 s on 4 vCPUs (AMD EPYC).", "r²SCAN single point, 6 runs: from 7 s (8 atoms, 243 k-points, light settings) to 16 s (16 atoms, 128 k-points, spin-polarised, light settings) on 4 vCPUs (AMD EPYC), summing to 69 s.", "r²SCAN single point, 4 runs (spin-polarised): from 12 s (16 atoms, 128 k-points, light settings) to 17 s (16 atoms, 144 k-points, light settings) on 16 vCPUs (AMD EPYC), summing to 58 s.", "r²SCAN relaxation, 2 runs (spin-polarised): 11 s (8 atoms, 256 k-points, 6 steps) and 27 s (16 atoms, 324 k-points, 4 steps) on 16 vCPUs (AMD EPYC).", "r²SCAN single point with band energies (16 atoms, 324 k-points, bands at 102 k-points, spin-polarised): 36 s on 16 vCPUs (AMD EPYC).", "Together these used 41 vCPU-minutes."]}}